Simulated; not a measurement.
{"formula": "Cs3HSe2O8", "space_group": "C2/c", "property": "orbital make-up of the electronic states", "method": {"name": "r²SCAN, with Löwdin's projections of the states", "program": "our DFT code", "known_error": "In our tests on 61 crystals, our DFT code and VASP agreed within 0.05 eV on a centre and 1 point on a share nine times in ten, but another choice of orbitals often changes a share by 10 to 60% of itself, and typically moves a centre by 0.1 eV, or by 0.3 for an early metal's d and 0.7 for a metal's p."}, "notes": ["Our DFT code projects the states on free atoms' orbitals, made orthogonal by Löwdin's method, and our own script averages over energy, so counts and shares are approximate.", "A shell's centre is the mean energy of the middle 80% of its filled states, over all its element's atoms, and its marks are the means around their 10% and 90% points. Its count includes its share of the bonds, so a formally empty shell has one too.", "What a shell has below the lowest energy that is counted, as in the 2s bands of N, O and F, is left out, so its count can be short.", "Energies are from the valence-band top, and states are counted down to −12 eV, or −17 for Cs 5p. A shell may have gaps between its marks, so its centre is a mean and needn't be a level. Weight in a distant band can pull a mark far out, and the centre too.", "The shares of the highest filled and the lowest empty state are means over any states that are degenerate with them. Those within 0.3 eV can differ, since a flatter band nearby can outweigh that state.", "The empty d shell of Cs isn't projected on, so the other atoms' shares take in part of that weight.", "These states are calculated without spin–orbit coupling, which would split Cs 5p and Se 4p.", "The remaining notes are on the crystal's structure and ground state.", "The gap in r²SCAN is typically 20 to 30% too narrow, by our tests."], "caution": "Some of these results are doubtful; see the notes after them.", "values": {"filled_shells": {"Cs 5p": {"electrons_per_atom": 6.0, "centre_eV": -5.52, "lower_mark_eV": -6.0, "upper_mark_eV": -4.5}, "H 1s": {"electrons_per_atom": 0.4, "centre_eV": -6.93, "lower_mark_eV": -9.5, "upper_mark_eV": -3.4}, "Se 4p": {"electrons_per_atom": 1.4, "centre_eV": -4.72, "lower_mark_eV": -6.2, "upper_mark_eV": -3.2}, "O 2p": {"electrons_per_atom": 4.9, "centre_eV": -1.69, "lower_mark_eV": -5.6, "upper_mark_eV": -0.1}}, "shares_within_0.3_eV_of_the_valence_band_top_percent": {"O 2p": 98, "the rest": 2}, "shares_within_0.3_eV_of_the_conduction_band_bottom_percent": {"O 2p": 30, "H 1s": 1, "the rest": 69}, "shares_of_the_highest_filled_state_percent": {"O 2p": 99, "the rest": 1}, "shares_of_the_lowest_empty_state_percent": {"O 2p": 27, "H 1s": 1, "the rest": 73}}, "structure": {"cell": {"a": 16.083, "b": 6.425, "c": 10.975, "beta": 102.67}, "sites": [["Cs", "4e", 0, 0.2515, 0.25], ["Cs", "8f", 0.1903, 0.2784, 0.6526], ["H", "4a", 0, 0, 0], ["Se", "8f", 0.1161, 0.2129, 0.9663], ["O", "8f", 0.0098, 0.1623, 0.9484], ["O", "8f", 0.1243, 0.4329, 0.8958], ["O", "8f", 0.1552, 0.2265, 0.1172], ["O", "8f", 0.156, 0.0166, 0.903]], "relaxed_in": "r²SCAN", "starting_structure": "a calculated one from the Materials Project"}, "ground_state": {"method": "r²SCAN", "program": "our DFT code", "energy_above_hull_meV_per_atom": 0, "magnetic_order": "none"}, "notes_on_the_results": {"notes": ["The highest energy at which Cs 5p holds most of the states is −5.25 eV, and the next band begins 0.25 eV above that.", "The rest of the states lies in shells that aren't named, such as most elements' outer s, or in no orbital, as between the atoms. At the conduction-band bottom it is so large that the named shells are a poor description. Most metals' empty p shells aren't projected on, so their neighbours' counts and shares take in part of that weight."]}, "run_times": {"this_property": ["Our DFT code, r²SCAN single point with density of states (28 atoms, 75 k-points, 600-point k-mesh for the density of states): 1.8 min on 16 vCPUs (AMD EPYC)."]}}